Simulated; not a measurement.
{"material": "monolayer MoTe₂ on Mo(111)", "family": "contacts to monolayer semiconductors", "design": {"channel": "MoTe2", "contact": "Mo", "face": "(111)"}, "system": "monolayer MoTe₂ on Mo(111)", "channel": "MoTe₂", "contact": "Mo", "contact_structure": "bcc", "contact_face": "(111)", "method": "One unstrained sheet on a slab of the contact, relaxed in r²SCAN+rVV10 by our DFT code, with 0.1 eV of Gaussian smearing, from a structure that the learned potential PET-MAD had chosen and relaxed. The free sheet's HSE06 band edges, with spin–orbit shifts from r²SCAN in VASP, are placed by the electrostatic potential at the sheet's innermost atoms. The values are the cells' weighted mean.", "check_against_measurements": {"summary": "Against published spectra of 18 monolayers on clean conductors (such as those of Bruix et al.), hole barriers were 0.20 eV off (root mean square, and 0.64 at worst), and the change from one channel to another 0.13 eV off, while three monolayer transistors' electron barriers (Xing et al. and Liu et al.) were 0.16 to 0.63 eV under the calculated ones. The change from one contact to another is much less sure: in those spectra it was 0.23 eV off, no better than predicting no change (0.20), and in devices, mostly of thicker flakes that were calculated as one sheet, it was 0.34 eV off against 0.42, a gain that rests on one laboratory's series, with only 5 of 14 large calculated changes measured at half their size or more. One more measured contact gave no result, as its relaxation didn't settle. A later comparison, with one spectrum each of MoSSe, WSSe, PtTe₂, phosphorene, arsenene and PbI₂ (such as that of Sakano et al.), was worse: their hole barriers were 0.38 eV off (0.73 for phosphorene), and a change of channel 0.41 eV, against 0.73 for predicting none. Beyond those, only the dichalcogenides of Mo and W, PtSe₂, InSe and GaSe were compared. The other properties, the metallic compounds and most of the other contacts weren't.", "properties": {"electron barrier": {"bar": "missed, with an error of 0.23 eV in a change of contact in spectra, against 0.20 for predicting no change, though it met the bar in devices and, over all the spectra, for a change of channel", "least_change_taken_as_resolved": "0.45 eV"}, "hole barrier": {"bar": "missed, with an error of 0.23 eV in a change of contact in spectra, against 0.20 for predicting no change, though it met the bar in devices and, over all the spectra, for a change of channel", "least_change_taken_as_resolved": "0.45 eV"}}, "failed": {"a barrier's change between two contacts, against spectra": "an error in a change of 0.23 eV, against a bar of 0.40 and 0.20 for predicting no change, though it beat that against devices"}}, "limits": "This is an ideal, clean and static contact to an undoped sheet, unlike a metal that is evaporated straight onto one. The free sheet's edges are moved rigidly, which leaves out the contact's screening of the gap and the mixing of their states. Barriers read from transistors can be far lower. Only pure Fe, Co and Ni have spin, and no charge density wave is looked for. The sheet can shift one thin slab's work function by up to about 0.3 eV.", "notes": ["a spacing that is marked as unreliable counted the atoms within 0.9 Å of the sheet's lowest, and the one beside it is of its whole lowest plane"], "caution": "Some of these results are doubtful; see the notes after them.", "definitions": "The electron barrier is the sheet's conduction edge less the Fermi level, and the hole barrier the Fermi level less its valence edge. The spacing is between the two facing planes of atoms. The work of separation parts the two without letting either relax.", "free_sheet": {"structure": "2H", "lattice_A": [3.539, 3.539], "ionisation_energy_eV": 5.079, "electron_affinity_eV": 3.703}, "values": {"electron_barrier_eV": 0.605, "hole_barrier_eV": 0.771, "work_function_of_slab_underside_eV": 4.05, "vacuum_level_change_on_adding_sheet_eV": 0.187, "rigid_work_of_separation_J_per_m2": 1.628, "spacing_between_outer_planes_A": 2.129}, "cells": [{"contact_thickness": "9 planes", "contact_strains": [0.0016, 0.0016], "area_A2": 206.06, "weight": 0.5, "values": {"electron_barrier_eV": 0.632, "hole_barrier_eV": 0.744, "work_function_of_slab_underside_eV": 3.973, "vacuum_level_change_on_adding_sheet_eV": 0.285, "rigid_work_of_separation_J_per_m2": 1.711, "spacing_between_outer_planes_A": 2.083}, "largest_force_eV_per_A": 0.023, "structure_from_learned_potential": {"cell_A": [[-1.769, -15.323, 0.0], [12.386, -9.194, 0.0], [0.0, 0.0, 26.939]], "symbols": ["Mo", "Te", "Te", "Mo", "Te", "Te", "Mo", "Te", "Te", "Mo", "Te", "Te", "Mo", "Te", "Te", "Mo", "Te", "Te", "Mo", "Te", "Te", "Mo", "Te", "Te", "Mo", "Te", "Te", "Mo", "Te", "Te", "Mo", "Te", "Te", "Mo", "Te", "Te", "Mo", "Te", "Te", "Mo", "Te", "Te", "Mo", "Te", "Te", "Mo", "Te", "Te", "Mo", "Te", "Te", "Mo", "Te", "Te", "Mo", "Te", "Te", "Mo", "Mo", "Mo", "Mo", "Mo", "Mo", "Mo", "Mo", "Mo", "Mo", "Mo", "Mo", "Mo", "Mo", "Mo", "Mo", "Mo", "Mo", "Mo", "Mo", "Mo", "Mo", "Mo", "Mo", "Mo", "Mo", "Mo", "Mo", "Mo", "Mo", "Mo", "Mo", "Mo", "Mo", "Mo", "Mo", "Mo", "Mo", "Mo", "Mo", "Mo", "Mo", "Mo", "Mo", "Mo", "Mo", "Mo", "Mo", "Mo", "Mo", "Mo", "Mo", "Mo", "Mo", "Mo", "Mo", "Mo", "Mo", "Mo", "Mo", "Mo", "Mo", "Mo", "Mo", "Mo", "Mo", "Mo", "Mo", "Mo", "Mo", "Mo", "Mo", "Mo", "Mo", "Mo", "Mo", "Mo", "Mo", "Mo", "Mo", "Mo", "Mo", "Mo", "Mo", "Mo", "Mo", "Mo", "Mo", "Mo", "Mo", "Mo", "Mo", "Mo", "Mo", "Mo", "Mo", "Mo", "Mo", "Mo", "Mo", "Mo", "Mo", "Mo", "Mo", "Mo", "Mo", "Mo", "Mo"], "positions_A": [[5.221, -19.776, 17.706], [5.099, -17.884, 19.584], [5.02, -17.776, 15.615], [3.3, -16.989, 17.802], [3.221, -14.955, 19.704], [3.237, -14.744, 16.291], [1.381, -13.775, 18.035], [1.438, -11.79, 19.915], [1.583, -11.726, 16.326], [10.336, -23.163, 17.806], [10.166, -20.99, 19.513], [10.382, -20.954, 16.209], [8.333, -19.839, 17.688], [8.545, -17.941, 19.577], [8.68, -17.925, 15.588], [6.844, -17.111, 17.696], [6.921, -14.952, 19.52], [6.779, -14.779, 16.221], [4.985, -13.729, 18.05], [5.09, -11.798, 19.939], [4.965, -11.702, 16.318], [3.278, -10.727, 18.193], [3.266, -8.618, 19.93], [3.257, -8.773, 16.322], [1.578, -7.59, 18.039], [1.479, -5.508, 19.705], [1.512, -5.791, 15.949], [12.182, -19.927, 18.042], [12.02, -17.79, 19.702], [12.199, -17.902, 16.287], [10.22, -16.837, 17.795], [10.376, -14.838, 19.598], [10.339, -14.835, 15.829], [8.723, -13.72, 17.811], [8.692, -11.809, 19.715], [8.423, -11.682, 15.954], [6.826, -10.881, 18.046], [6.937, -8.667, 19.689], [6.756, -8.762, 16.323], [4.985, -7.711, 18.052], [5.094, -5.454, 19.542], [5.016, -5.664, 16.204], [3.138, -4.535, 17.813], [3.258, -2.54, 19.596], [3.287, -2.565, 15.835], [1.633, -1.445, 17.748], [1.399, 0.423, 19.703], [1.637, 0.596, 15.942], [12.125, -13.967, 17.751], [12.11, -11.757, 19.375], [12.109, -11.75, 15.945], [10.182, -10.657, 17.757], [10.323, -8.709, 19.605], [10.325, -8.676, 15.834], [8.68, -7.559, 17.801], [8.552, -5.567, 19.589], [8.471, -5.702, 15.594], [-0.062, -0.028, 13.848], [-0.914, -7.679, 13.864], [1.776, -4.016, 13.852], [0.864, -11.721, 13.766], [3.572, -8.162, 13.763], [6.282, -4.658, 13.954], [2.678, -15.846, 13.856], [5.3, -12.293, 13.758], [7.96, -8.652, 13.866], [6.987, -16.387, 13.964], [9.786, -12.818, 13.845], [8.865, -20.331, 13.964], [10.335, -7.646, 13.1], [9.413, -15.322, 13.098], [-0.296, -2.554, 13.084], [-1.167, -10.203, 13.089], [1.457, -6.628, 13.135], [4.134, -3.082, 13.101], [0.588, -14.322, 13.133], [3.244, -10.725, 13.072], [5.905, -7.167, 13.091], [4.998, -14.812, 13.088], [7.686, -11.226, 13.135], [6.786, -18.898, 13.088], [8.257, -6.129, 12.24], [7.372, -13.791, 12.24], [10.027, -10.216, 12.24], [9.142, -17.877, 12.24], [11.796, -14.302, 12.24], [2.064, -1.532, 12.24], [10.911, -21.964, 12.24], [1.18, -9.194, 12.24], [3.834, -5.619, 12.24], [2.949, -13.28, 12.24], [5.603, -9.705, 12.24], [4.718, -17.366, 12.24], [6.193, -4.597, 11.292], [5.308, -12.259, 11.292], [7.962, -8.683, 11.292], [7.078, -16.345, 11.292], [9.732, -12.77, 11.292], [12.386, -9.194, 11.292], [8.847, -20.431, 11.292], [11.501, -16.856, 11.292], [1.769, -4.086, 11.292], [0.885, -11.748, 11.292], [3.539, -8.172, 11.292], [2.654, -15.834, 11.292], [4.129, -3.065, 10.39], [3.244, -10.726, 10.39], [5.898, -7.151, 10.39], [5.013, -14.813, 10.39], [7.667, -11.237, 10.39], [10.322, -7.662, 10.39], [6.783, -18.899, 10.39], [9.437, -15.323, 10.39], [-0.295, -2.554, 10.39], [-1.18, -10.216, 10.39], [1.474, -6.64, 10.39], [0.59, -14.302, 10.39], [2.064, -1.532, 9.47], [1.18, -9.194, 9.47], [3.834, -5.619, 9.47], [2.949, -13.28, 9.47], [5.603, -9.705, 9.47], [8.257, -6.129, 9.47], [4.718, -17.366, 9.47], [7.372, -13.791, 9.47], [10.027, -10.216, 9.47], [9.142, -17.877, 9.47], [11.796, -14.302, 9.47], [10.911, -21.964, 9.47], [12.386, -9.194, 8.461], [-0.885, -7.662, 8.461], [1.769, -4.086, 8.461], [0.885, -11.748, 8.461], [3.539, -8.172, 8.461], [6.193, -4.597, 8.461], [2.654, -15.834, 8.461], [5.308, -12.259, 8.461], [7.962, -8.683, 8.461], [7.078, -16.345, 8.461], [9.732, -12.77, 8.461], [8.847, -20.431, 8.461], [8.552, -22.985, 7.72], [9.437, -15.323, 7.72], [12.091, -11.748, 7.72], [-1.18, -10.216, 7.72], [1.474, -6.64, 7.72], [2.359, -18.388, 7.72], [0.59, -14.302, 7.72], [3.244, -10.726, 7.72], [5.898, -7.151, 7.72], [5.013, -14.813, 7.72], [7.667, -11.237, 7.72], [6.783, -18.899, 7.72], [8.257, -6.129, 7.0], [7.372, -13.791, 7.0], [10.027, -10.216, 7.0], [9.142, -17.877, 7.0], [-0.59, -5.108, 7.0], [2.064, -1.532, 7.0], [-1.474, -12.77, 7.0], [1.18, -9.194, 7.0], [3.834, -5.619, 7.0], [2.949, -13.28, 7.0], [5.603, -9.705, 7.0], [4.718, -17.366, 7.0]]}, "structure_after_dft": {"cell_A": [[-1.769, -15.323, 0.0], [12.386, -9.194, 0.0], [0.0, 0.0, 26.939]], "symbols": ["Mo", "Te", "Te", "Mo", "Te", "Te", "Mo", "Te", "Te", "Mo", "Te", "Te", "Mo", "Te", "Te", "Mo", "Te", "Te", "Mo", "Te", "Te", "Mo", "Te", "Te", "Mo", "Te", "Te", "Mo", "Te", "Te", "Mo", "Te", "Te", "Mo", "Te", "Te", "Mo", "Te", "Te", "Mo", "Te", "Te", "Mo", "Te", "Te", "Mo", "Te", "Te", "Mo", "Te", "Te", "Mo", "Te", "Te", "Mo", "Te", "Te", "Mo", "Mo", "Mo", "Mo", "Mo", "Mo", "Mo", "Mo", "Mo", "Mo", "Mo", "Mo", "Mo", "Mo", "Mo", "Mo", "Mo", "Mo", "Mo", "Mo", "Mo", "Mo", "Mo", "Mo", "Mo", "Mo", "Mo", "Mo", "Mo", "Mo", "Mo", "Mo", "Mo", "Mo", "Mo", "Mo", "Mo", "Mo", "Mo", "Mo", "Mo", "Mo", "Mo", "Mo", "Mo", "Mo", "Mo", "Mo", "Mo", "Mo", "Mo", "Mo", "Mo", "Mo", "Mo", "Mo", "Mo", "Mo", "Mo", "Mo", "Mo", "Mo", "Mo", "Mo", "Mo", "Mo", "Mo", "Mo", "Mo", "Mo", "Mo", "Mo", "Mo", "Mo", "Mo", "Mo", "Mo", "Mo", "Mo", "Mo", "Mo", "Mo", "Mo", "Mo", "Mo", "Mo", "Mo", "Mo", "Mo", "Mo", "Mo", "Mo", "Mo", "Mo", "Mo", "Mo", "Mo", "Mo", "Mo", "Mo", "Mo", "Mo", "Mo", "Mo", "Mo", "Mo", "Mo", "Mo"], "positions_A": [[4.93, -19.9, 17.536], [5.164, -17.875, 19.3], [5.0, -17.736, 15.621], [3.276, -16.895, 17.716], [3.309, -14.954, 19.699], [3.293, -14.659, 16.217], [1.466, -13.833, 18.038], [1.402, -11.809, 19.904], [1.634, -11.742, 16.399], [10.369, -22.964, 17.764], [10.177, -20.957, 19.553], [10.716, -21.015, 15.809], [8.621, -20.015, 17.521], [8.536, -17.966, 19.288], [8.746, -17.905, 15.583], [6.893, -16.771, 17.522], [6.924, -14.957, 19.561], [6.705, -14.464, 15.829], [5.098, -13.802, 18.005], [5.148, -11.808, 19.916], [4.984, -11.642, 16.408], [3.278, -10.733, 18.25], [3.274, -8.571, 19.913], [3.231, -8.794, 16.413], [1.492, -7.608, 18.046], [1.506, -5.482, 19.66], [1.46, -5.754, 16.036], [12.088, -19.954, 17.995], [11.984, -17.836, 19.698], [12.27, -17.965, 16.211], [10.335, -16.832, 17.703], [10.341, -14.842, 19.533], [10.368, -14.748, 15.837], [8.57, -13.795, 17.77], [8.71, -11.813, 19.664], [8.493, -11.621, 16.035], [6.872, -10.74, 18.054], [6.928, -8.58, 19.712], [6.678, -8.747, 16.238], [5.034, -7.604, 18.015], [5.121, -5.452, 19.581], [4.797, -5.905, 15.826], [3.303, -4.618, 17.775], [3.308, -2.555, 19.536], [3.226, -2.582, 15.844], [1.524, -1.533, 17.778], [1.395, 0.444, 19.658], [1.661, 0.532, 16.013], [12.109, -13.795, 17.782], [12.13, -11.744, 19.552], [12.127, -11.742, 15.916], [10.358, -10.706, 17.785], [10.35, -8.651, 19.539], [10.389, -8.709, 15.849], [8.625, -7.638, 17.726], [8.536, -5.508, 19.302], [8.468, -5.728, 15.622], [-0.035, -0.011, 13.849], [-0.932, -7.649, 13.913], [1.781, -4.047, 13.849], [0.805, -11.748, 13.847], [3.575, -8.1, 13.844], [6.307, -4.599, 14.01], [2.654, -15.869, 13.899], [5.352, -12.326, 13.844], [7.995, -8.665, 13.898], [7.023, -16.434, 14.012], [9.756, -12.8, 13.846], [8.806, -20.34, 14.012], [10.331, -7.627, 13.126], [9.4, -15.331, 13.123], [-0.297, -2.554, 13.137], [-1.169, -10.202, 13.133], [1.451, -6.654, 13.17], [4.157, -3.091, 13.126], [0.613, -14.311, 13.166], [3.246, -10.726, 13.135], [5.905, -7.165, 13.137], [4.998, -14.812, 13.135], [7.664, -11.213, 13.166], [6.785, -18.9, 13.111], [8.257, -6.129, 12.253], [7.372, -13.791, 12.253], [10.027, -10.216, 12.253], [9.142, -17.877, 12.253], [11.796, -14.302, 12.253], [2.064, -1.532, 12.253], [10.911, -21.964, 12.253], [1.18, -9.194, 12.253], [3.834, -5.619, 12.253], [2.949, -13.28, 12.253], [5.603, -9.705, 12.253], [4.718, -17.366, 12.253], [6.193, -4.597, 11.341], [5.308, -12.259, 11.341], [7.962, -8.683, 11.341], [7.078, -16.345, 11.341], [9.732, -12.77, 11.341], [12.386, -9.194, 11.341], [8.847, -20.431, 11.341], [11.501, -16.856, 11.341], [1.769, -4.086, 11.341], [0.885, -11.748, 11.341], [3.539, -8.172, 11.341], [2.654, -15.834, 11.341], [4.129, -3.065, 10.391], [3.244, -10.726, 10.391], [5.898, -7.151, 10.391], [5.013, -14.813, 10.391], [7.667, -11.237, 10.391], [10.322, -7.662, 10.391], [6.783, -18.899, 10.391], [9.437, -15.323, 10.391], [-0.295, -2.554, 10.391], [-1.18, -10.216, 10.391], [1.474, -6.64, 10.391], [0.59, -14.302, 10.391], [2.064, -1.532, 9.506], [1.18, -9.194, 9.506], [3.834, -5.619, 9.506], [2.949, -13.28, 9.506], [5.603, -9.705, 9.506], [8.257, -6.129, 9.506], [4.718, -17.366, 9.506], [7.372, -13.791, 9.506], [10.027, -10.216, 9.506], [9.142, -17.877, 9.506], [11.796, -14.302, 9.506], [10.911, -21.964, 9.506], [12.386, -9.194, 8.491], [-0.885, -7.662, 8.491], [1.769, -4.086, 8.491], [0.885, -11.748, 8.491], [3.539, -8.172, 8.491], [6.193, -4.597, 8.491], [2.654, -15.834, 8.491], [5.308, -12.259, 8.491], [7.962, -8.683, 8.491], [7.078, -16.345, 8.491], [9.732, -12.77, 8.491], [8.847, -20.431, 8.491], [8.552, -22.985, 7.775], [9.437, -15.323, 7.775], [12.091, -11.748, 7.775], [-1.18, -10.216, 7.775], [1.474, -6.64, 7.775], [2.359, -18.388, 7.775], [0.59, -14.302, 7.775], [3.244, -10.726, 7.775], [5.898, -7.151, 7.775], [5.013, -14.813, 7.775], [7.667, -11.237, 7.775], [6.783, -18.899, 7.775], [8.257, -6.129, 7.048], [7.372, -13.791, 7.048], [10.027, -10.216, 7.048], [9.142, -17.877, 7.048], [-0.59, -5.108, 7.048], [2.064, -1.532, 7.048], [-1.474, -12.77, 7.048], [1.18, -9.194, 7.048], [3.834, -5.619, 7.048], [2.949, -13.28, 7.048], [5.603, -9.705, 7.048], [4.718, -17.366, 7.048]]}}, {"contact_thickness": "10 planes", "contact_strains": [0.0016, 0.0016], "area_A2": 206.06, "weight": 0.5, "values": {"electron_barrier_eV": 0.577, "hole_barrier_eV": 0.799, "work_function_of_slab_underside_eV": 4.127, "vacuum_level_change_on_adding_sheet_eV": 0.089, "rigid_work_of_separation_J_per_m2": 1.546, "spacing_between_outer_planes_A": 2.176}, "largest_force_eV_per_A": 0.031, "structure_from_learned_potential": {"cell_A": [[-1.769, -15.323, 0.0], [12.386, -9.194, 0.0], [0.0, 0.0, 27.869]], "symbols": ["Mo", "Te", "Te", "Mo", "Te", "Te", "Mo", "Te", "Te", "Mo", "Te", "Te", "Mo", "Te", "Te", "Mo", "Te", "Te", "Mo", "Te", "Te", "Mo", "Te", "Te", "Mo", "Te", "Te", "Mo", "Te", "Te", "Mo", "Te", "Te", "Mo", "Te", "Te", "Mo", "Te", "Te", "Mo", "Te", "Te", "Mo", "Te", "Te", "Mo", "Te", "Te", "Mo", "Te", "Te", "Mo", "Te", "Te", "Mo", "Te", "Te", "Mo", "Mo", "Mo", "Mo", "Mo", "Mo", "Mo", "Mo", "Mo", "Mo", "Mo", "Mo", "Mo", "Mo", "Mo", "Mo", "Mo", "Mo", "Mo", "Mo", "Mo", "Mo", "Mo", "Mo", "Mo", "Mo", "Mo", "Mo", "Mo", "Mo", "Mo", "Mo", "Mo", "Mo", "Mo", "Mo", "Mo", "Mo", "Mo", "Mo", "Mo", "Mo", "Mo", "Mo", "Mo", "Mo", "Mo", "Mo", "Mo", "Mo", "Mo", "Mo", "Mo", "Mo", "Mo", "Mo", "Mo", "Mo", "Mo", "Mo", "Mo", "Mo", "Mo", "Mo", "Mo", "Mo", "Mo", "Mo", "Mo", "Mo", "Mo", "Mo", "Mo", "Mo", "Mo", "Mo", "Mo", "Mo", "Mo", "Mo", "Mo", "Mo", "Mo", "Mo", "Mo", "Mo", "Mo", "Mo", "Mo", "Mo", "Mo", "Mo", "Mo", "Mo", "Mo", "Mo", "Mo", "Mo", "Mo", "Mo", "Mo", "Mo", "Mo", "Mo", "Mo", "Mo", "Mo", "Mo", "Mo", "Mo", "Mo", "Mo", "Mo", "Mo", "Mo", "Mo", "Mo", "Mo", "Mo", "Mo"], "positions_A": [[3.625, -18.93, 18.77], [3.682, -16.887, 20.528], [3.906, -16.931, 16.984], [1.98, -15.886, 18.612], [2.096, -13.927, 20.48], [2.022, -13.76, 16.701], [0.418, -12.776, 18.77], [0.4, -10.878, 20.708], [0.193, -10.69, 17.042], [8.954, -21.949, 18.921], [9.12, -20.056, 20.869], [9.123, -19.902, 17.204], [7.477, -18.885, 19.054], [7.279, -16.837, 20.829], [7.4, -16.957, 17.214], [5.592, -15.877, 18.89], [5.536, -13.771, 20.559], [5.589, -13.94, 16.931], [3.78, -12.839, 18.676], [3.862, -10.815, 20.468], [3.752, -10.734, 16.784], [2.028, -9.801, 18.799], [2.145, -7.728, 20.567], [1.998, -7.71, 17.0], [0.367, -6.634, 18.881], [0.322, -4.532, 20.538], [0.195, -4.733, 16.933], [10.904, -19.138, 19.035], [10.941, -16.903, 20.688], [10.828, -16.973, 17.364], [9.014, -15.82, 19.017], [9.134, -13.687, 20.638], [9.09, -13.938, 17.07], [7.33, -12.825, 18.768], [7.329, -10.724, 20.44], [7.336, -10.822, 16.793], [5.554, -9.72, 18.636], [5.521, -7.776, 20.527], [5.642, -7.683, 16.759], [3.858, -6.663, 18.703], [3.692, -4.661, 20.507], [3.873, -4.677, 16.691], [2.042, -3.604, 18.623], [2.048, -1.606, 20.405], [2.038, -1.567, 16.323], [0.292, -0.748, 18.594], [0.312, 1.372, 20.423], [0.216, 1.56, 17.15], [10.906, -12.763, 18.748], [10.927, -10.728, 20.478], [10.822, -10.818, 16.672], [9.156, -9.741, 18.691], [9.054, -7.822, 20.638], [9.178, -7.652, 16.942], [7.328, -6.868, 18.8], [7.233, -4.701, 20.557], [7.425, -4.639, 17.264], [0.03, -0.03, 14.86], [-0.871, -7.673, 14.703], [1.813, -4.028, 14.836], [0.9, -11.836, 14.695], [3.537, -8.201, 14.74], [6.167, -4.567, 14.74], [2.578, -15.854, 14.831], [5.334, -12.225, 14.752], [7.912, -8.688, 14.732], [7.071, -16.309, 14.658], [9.789, -12.734, 14.712], [8.818, -20.459, 14.642], [10.311, -7.683, 13.996], [9.443, -15.326, 13.981], [-0.278, -2.554, 13.972], [-1.174, -10.21, 13.978], [1.483, -6.646, 13.995], [4.148, -3.057, 13.97], [0.564, -14.315, 13.966], [3.248, -10.725, 13.984], [5.895, -7.143, 13.981], [4.999, -14.792, 14.002], [7.665, -11.241, 13.982], [6.778, -18.898, 13.973], [8.257, -6.129, 13.137], [7.372, -13.791, 13.137], [10.027, -10.216, 13.137], [9.142, -17.877, 13.137], [11.796, -14.302, 13.137], [2.064, -1.532, 13.137], [10.911, -21.964, 13.137], [1.18, -9.194, 13.137], [3.834, -5.619, 13.137], [2.949, -13.28, 13.137], [5.603, -9.705, 13.137], [4.718, -17.366, 13.137], [6.193, -4.597, 12.218], [5.308, -12.259, 12.218], [7.962, -8.683, 12.218], [7.078, -16.345, 12.218], [9.732, -12.77, 12.218], [12.386, -9.194, 12.218], [8.847, -20.431, 12.218], [11.501, -16.856, 12.218], [1.769, -4.086, 12.218], [0.885, -11.748, 12.218], [3.539, -8.172, 12.218], [2.654, -15.834, 12.218], [4.129, -3.065, 11.278], [3.244, -10.726, 11.278], [5.898, -7.151, 11.278], [5.013, -14.813, 11.278], [7.667, -11.237, 11.278], [10.322, -7.662, 11.278], [6.783, -18.899, 11.278], [9.437, -15.323, 11.278], [-0.295, -2.554, 11.278], [-1.18, -10.216, 11.278], [1.474, -6.64, 11.278], [0.59, -14.302, 11.278], [2.064, -1.532, 10.375], [1.18, -9.194, 10.375], [3.834, -5.619, 10.375], [2.949, -13.28, 10.375], [5.603, -9.705, 10.375], [8.257, -6.129, 10.375], [4.718, -17.366, 10.375], [7.372, -13.791, 10.375], [10.027, -10.216, 10.375], [9.142, -17.877, 10.375], [11.796, -14.302, 10.375], [10.911, -21.964, 10.375], [12.386, -9.194, 9.448], [-0.885, -7.662, 9.448], [1.769, -4.086, 9.448], [0.885, -11.748, 9.448], [3.539, -8.172, 9.448], [6.193, -4.597, 9.448], [2.654, -15.834, 9.448], [5.308, -12.259, 9.448], [7.962, -8.683, 9.448], [7.078, -16.345, 9.448], [9.732, -12.77, 9.448], [8.847, -20.431, 9.448], [8.552, -22.985, 8.438], [9.437, -15.323, 8.438], [12.091, -11.748, 8.438], [-1.18, -10.216, 8.438], [1.474, -6.64, 8.438], [2.359, -18.388, 8.438], [0.59, -14.302, 8.438], [3.244, -10.726, 8.438], [5.898, -7.151, 8.438], [5.013, -14.813, 8.438], [7.667, -11.237, 8.438], [6.783, -18.899, 8.438], [8.257, -6.129, 7.713], [7.372, -13.791, 7.713], [10.027, -10.216, 7.713], [9.142, -17.877, 7.713], [-0.59, -5.108, 7.713], [2.064, -1.532, 7.713], [-1.474, -12.77, 7.713], [1.18, -9.194, 7.713], [3.834, -5.619, 7.713], [2.949, -13.28, 7.713], [5.603, -9.705, 7.713], [4.718, -17.366, 7.713], [4.424, -19.92, 7.0], [5.308, -12.259, 7.0], [7.962, -8.683, 7.0], [7.078, -16.345, 7.0], [9.732, -12.77, 7.0], [0.0, 0.0, 7.0], [8.847, -20.431, 7.0], [-0.885, -7.662, 7.0], [1.769, -4.086, 7.0], [0.885, -11.748, 7.0], [3.539, -8.172, 7.0], [2.654, -15.834, 7.0]]}, "structure_after_dft": {"cell_A": [[-1.769, -15.323, 0.0], [12.386, -9.194, 0.0], [0.0, 0.0, 27.869]], "symbols": ["Mo", "Te", "Te", "Mo", "Te", "Te", "Mo", "Te", "Te", "Mo", "Te", "Te", "Mo", "Te", "Te", "Mo", "Te", "Te", "Mo", "Te", "Te", "Mo", "Te", "Te", "Mo", "Te", "Te", "Mo", "Te", "Te", "Mo", "Te", "Te", "Mo", "Te", "Te", "Mo", "Te", "Te", "Mo", "Te", "Te", "Mo", "Te", "Te", "Mo", "Te", "Te", "Mo", "Te", "Te", "Mo", "Te", "Te", "Mo", "Te", "Te", "Mo", "Mo", "Mo", "Mo", "Mo", "Mo", "Mo", "Mo", "Mo", "Mo", "Mo", "Mo", "Mo", "Mo", "Mo", "Mo", "Mo", "Mo", "Mo", "Mo", "Mo", "Mo", "Mo", "Mo", "Mo", "Mo", "Mo", "Mo", "Mo", "Mo", "Mo", "Mo", "Mo", "Mo", "Mo", "Mo", "Mo", "Mo", "Mo", "Mo", "Mo", "Mo", "Mo", "Mo", "Mo", "Mo", "Mo", "Mo", "Mo", "Mo", "Mo", "Mo", "Mo", "Mo", "Mo", "Mo", "Mo", "Mo", "Mo", "Mo", "Mo", "Mo", "Mo", "Mo", "Mo", "Mo", "Mo", "Mo", "Mo", "Mo", "Mo", "Mo", "Mo", "Mo", "Mo", "Mo", "Mo", "Mo", "Mo", "Mo", "Mo", "Mo", "Mo", "Mo", "Mo", "Mo", "Mo", "Mo", "Mo", "Mo", "Mo", "Mo", "Mo", "Mo", "Mo", "Mo", "Mo", "Mo", "Mo", "Mo", "Mo", "Mo", "Mo", "Mo", "Mo", "Mo", "Mo", "Mo", "Mo", "Mo", "Mo", "Mo", "Mo", "Mo", "Mo", "Mo", "Mo", "Mo", "Mo", "Mo"], "positions_A": [[3.778, -19.001, 18.726], [3.685, -16.908, 20.453], [3.936, -16.945, 16.944], [1.985, -15.866, 18.541], [2.087, -13.915, 20.426], [2.035, -13.702, 16.685], [0.34, -12.802, 18.74], [0.4, -10.834, 20.656], [0.189, -10.638, 17.078], [9.087, -22.031, 18.88], [9.145, -20.047, 20.799], [9.162, -19.878, 17.276], [7.341, -18.984, 19.042], [7.26, -16.87, 20.777], [7.402, -16.987, 17.27], [5.565, -15.827, 18.854], [5.534, -13.764, 20.567], [5.603, -13.934, 16.902], [3.811, -12.824, 18.661], [3.856, -10.788, 20.467], [3.775, -10.709, 16.81], [2.054, -9.725, 18.774], [2.118, -7.688, 20.562], [1.944, -7.684, 16.924], [0.308, -6.684, 18.849], [0.323, -4.516, 20.439], [0.168, -4.727, 16.923], [10.931, -18.942, 19.042], [10.95, -16.827, 20.775], [10.785, -16.919, 17.27], [9.09, -15.84, 19.026], [9.118, -13.688, 20.63], [9.035, -13.979, 17.041], [7.32, -12.823, 18.757], [7.339, -10.732, 20.459], [7.314, -10.824, 16.806], [5.576, -9.74, 18.647], [5.535, -7.74, 20.482], [5.661, -7.708, 16.801], [3.815, -6.681, 18.66], [3.715, -4.636, 20.413], [3.922, -4.701, 16.672], [2.078, -3.568, 18.528], [2.05, -1.582, 20.314], [2.05, -1.559, 16.355], [0.298, -0.627, 18.546], [0.347, 1.373, 20.464], [0.246, 1.617, 16.981], [10.849, -12.754, 18.707], [10.94, -10.705, 20.423], [10.794, -10.809, 16.673], [9.134, -9.753, 18.668], [9.082, -7.788, 20.58], [9.19, -7.63, 16.951], [7.349, -6.714, 18.784], [7.225, -4.712, 20.648], [7.508, -4.646, 17.083], [0.02, -0.053, 14.846], [-0.842, -7.67, 14.681], [1.802, -4.041, 14.855], [0.9, -11.817, 14.716], [3.558, -8.21, 14.721], [6.128, -4.568, 14.722], [2.591, -15.84, 14.849], [5.332, -12.218, 14.719], [7.916, -8.684, 14.72], [7.071, -16.299, 14.681], [9.787, -12.728, 14.722], [8.813, -20.461, 14.67], [10.326, -7.682, 14.001], [9.44, -15.332, 13.987], [-0.285, -2.571, 13.968], [-1.187, -10.215, 13.984], [1.488, -6.626, 13.999], [4.137, -3.051, 13.969], [0.57, -14.302, 13.972], [3.23, -10.724, 13.994], [5.907, -7.137, 13.992], [4.991, -14.809, 14.006], [7.678, -11.251, 13.992], [6.787, -18.89, 13.98], [8.257, -6.129, 13.136], [7.372, -13.791, 13.136], [10.027, -10.216, 13.136], [9.142, -17.877, 13.136], [11.796, -14.302, 13.136], [2.064, -1.532, 13.136], [10.911, -21.964, 13.136], [1.18, -9.194, 13.136], [3.834, -5.619, 13.136], [2.949, -13.28, 13.136], [5.603, -9.705, 13.136], [4.718, -17.366, 13.136], [6.193, -4.597, 12.202], [5.308, -12.259, 12.202], [7.962, -8.683, 12.202], [7.078, -16.345, 12.202], [9.732, -12.77, 12.202], [12.386, -9.194, 12.202], [8.847, -20.431, 12.202], [11.501, -16.856, 12.202], [1.769, -4.086, 12.202], [0.885, -11.748, 12.202], [3.539, -8.172, 12.202], [2.654, -15.834, 12.202], [4.129, -3.065, 11.324], [3.244, -10.726, 11.324], [5.898, -7.151, 11.324], [5.013, -14.813, 11.324], [7.667, -11.237, 11.324], [10.322, -7.662, 11.324], [6.783, -18.899, 11.324], [9.437, -15.323, 11.324], [-0.295, -2.554, 11.324], [-1.18, -10.216, 11.324], [1.474, -6.64, 11.324], [0.59, -14.302, 11.324], [2.064, -1.532, 10.357], [1.18, -9.194, 10.357], [3.834, -5.619, 10.357], [2.949, -13.28, 10.357], [5.603, -9.705, 10.357], [8.257, -6.129, 10.357], [4.718, -17.366, 10.357], [7.372, -13.791, 10.357], [10.027, -10.216, 10.357], [9.142, -17.877, 10.357], [11.796, -14.302, 10.357], [10.911, -21.964, 10.357], [12.386, -9.194, 9.486], [-0.885, -7.662, 9.486], [1.769, -4.086, 9.486], [0.885, -11.748, 9.486], [3.539, -8.172, 9.486], [6.193, -4.597, 9.486], [2.654, -15.834, 9.486], [5.308, -12.259, 9.486], [7.962, -8.683, 9.486], [7.078, -16.345, 9.486], [9.732, -12.77, 9.486], [8.847, -20.431, 9.486], [8.552, -22.985, 8.469], [9.437, -15.323, 8.469], [12.091, -11.748, 8.469], [-1.18, -10.216, 8.469], [1.474, -6.64, 8.469], [2.359, -18.388, 8.469], [0.59, -14.302, 8.469], [3.244, -10.726, 8.469], [5.898, -7.151, 8.469], [5.013, -14.813, 8.469], [7.667, -11.237, 8.469], [6.783, -18.899, 8.469], [8.257, -6.129, 7.747], [7.372, -13.791, 7.747], [10.027, -10.216, 7.747], [9.142, -17.877, 7.747], [-0.59, -5.108, 7.747], [2.064, -1.532, 7.747], [-1.474, -12.77, 7.747], [1.18, -9.194, 7.747], [3.834, -5.619, 7.747], [2.949, -13.28, 7.747], [5.603, -9.705, 7.747], [4.718, -17.366, 7.747], [4.424, -19.92, 7.03], [5.308, -12.259, 7.03], [7.962, -8.683, 7.03], [7.078, -16.345, 7.03], [9.732, -12.77, 7.03], [0.0, 0.0, 7.03], [8.847, -20.431, 7.03], [-0.885, -7.662, 7.03], [1.769, -4.086, 7.03], [0.885, -11.748, 7.03], [3.539, -8.172, 7.03], [2.654, -15.834, 7.03]]}}], "notes_on_the_results": {"notes": ["in the first cell, the atoms of the sheet's lowest plane differ in height by 0.8 Å, so the barriers are means over unlike places", "in the second cell, the atoms of the sheet's lowest plane differ in height by 0.9 Å, so the barriers are means over unlike places", "the sheet is chemically bound, by over 1 J/m², so mixed states may lie in its gap, and the barriers only say where the free sheet's edges would lie"]}, "run_times": ["starting structure from the learned potential PET-MAD, 2 runs (165 to 177 atoms): 145 to 183 s each on 16 vCPUs (AMD EPYC).", "r²SCAN+rVV10 relaxation in our DFT code, 2 runs (165 to 177 atoms): 2,467 to 2,831 s each on 60 vCPUs (AMD EPYC).", "r²SCAN+rVV10 single point in our DFT code, 2 runs (165 to 177 atoms): 329 to 502 s each on 60 vCPUs (AMD EPYC).", "r²SCAN+rVV10 single points on the whole and its two parts in our DFT code, 2 runs (165 to 177 atoms): 442 to 677 s each on 60 vCPUs (AMD EPYC)."]}